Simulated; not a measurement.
{"formula": "AuF", "space_group": "P2_1/m", "property": "Seebeck coefficient against doping and temperature", "of": {"carriers": "holes"}, "method": {"name": "Boltzmann equation at a constant relaxation time, on r²SCAN's bands with spin–orbit coupling and without rVV10", "program": "The DFT code and BoltzTraP2 26.3.1", "known_error": "In our tests on six undoped semimetals at 300 K, it had the wrong sign in four, and missed the measured coefficients by 9 to 177 μV/K. In later tests with the DFT code on ScAs and WSi₂, whose bands overlap by over 1 eV, it had the right signs, and missed their small coefficients by up to 7 μV/K. Our only test on a doped crystal whose bands overlap by over 0.1 eV in r²SCAN was Cu₃SbSe₄, which is really a semiconductor, and there it missed measured coefficients by up to 340 μV/K."}, "notes": ["BoltzTraP2 interpolated the bands from 707 k-points that symmetry leaves distinct, and misses further points near the edges by about 1 meV.", "Each mass is that of one parabolic band with as many holes and the same conductivity or Seebeck coefficient. Those are of the holes alone, and count the undoped crystal's own among them.", "While one sign of carrier conducts, the coefficient depends on how the relaxation time changes with energy, and not on its length. The second set of values has scattering in proportion to the density of states, which in doped crystals missed measurements by more, nearly always falling short, and sometimes had the wrong sign. Among undoped semimetals it had the measured sign in CoSi, NbP, NbAs, TaAs and ScAs, but on r²SCAN's bands not in Fe₂VAl.", "Doping only moves the Fermi level in the static crystal's bands, which is crude at 10²¹ per cm³. Phonon drag and polarons are left out, and whether the crystal can be so doped or so heated isn't calculated."], "caution": "Some of these results are doubtful; see the notes after them.", "values": {"net_doping_per_cm3": [1e+18, 1e+19, 1e+20, 1e+21], "seebeck_coefficient_microvolt_per_K": {"300 K": [11, 14, 38, 12], "600 K": [15, 17, 36, 25], "900 K": [16, 18, 31, 37]}, "seebeck_coefficient_with_scattering_by_density_of_states_microvolt_per_K": {"300 K": [97, 95, 65, 0], "600 K": [85, 83, 70, 1], "900 K": [75, 75, 67, 5]}, "seebeck_coefficient_by_axis_microvolt_per_K": {"best conducting": {"300 K": [73, 73, 64, 13], "600 K": [92, 92, 87, 27], "900 K": [95, 95, 92, 41]}, "second": {"300 K": [-26, -22, 14, 9], "600 K": [-38, -36, -8, 19], "900 K": [-48, -46, -27, 27]}, "third": {"300 K": [-188, -193, -216, 24], "600 K": [-232, -235, -253, 47], "900 K": [-246, -247, -258, 43]}}, "conductivity_over_relaxation_time_1e18_per_ohm_m_s": {"300 K": [11, 11, 13, 51], "600 K": [17, 17, 18, 50], "900 K": [23, 23, 24, 49]}, "conductivity_over_relaxation_time_by_axis_1e18_per_ohm_m_s": {"best conducting": {"300 K": [16, 17, 23, 110], "600 K": [25, 26, 31, 110], "900 K": [36, 36, 41, 110]}, "second": {"300 K": [15, 15, 16, 42], "600 K": [22, 21, 21, 42], "900 K": [28, 28, 27, 41]}, "third": {"300 K": [2.2, 2.0, 0.91, 1.1], "600 K": [3.2, 3.1, 2.1, 1.1], "900 K": [4.0, 4.0, 3.2, 1.2]}}, "undoped_seebeck_coefficient_microvolt_per_K": {"300 K": 11, "600 K": 15, "900 K": 16}, "undoped_seebeck_coefficient_with_scattering_by_density_of_states_microvolt_per_K": {"300 K": 97, "600 K": 85, "900 K": 75}, "undoped_seebeck_coefficient_by_axis_microvolt_per_K": {"best conducting": {"300 K": 73, "600 K": 92, "900 K": 95}, "second": {"300 K": -26, "600 K": -39, "900 K": -48}, "third": {"300 K": -188, "600 K": -232, "900 K": -246}}, "undoped_conductivity_over_relaxation_time_1e18_per_ohm_m_s": {"300 K": 11, "600 K": 17, "900 K": 23}, "undoped_conductivity_over_relaxation_time_by_axis_1e18_per_ohm_m_s": {"best conducting": {"300 K": 16, "600 K": 25, "900 K": 36}, "second": {"300 K": 15, "600 K": 22, "900 K": 28}, "third": {"300 K": 2.2, "600 K": 3.2, "900 K": 4.1}}, "undoped_carriers_of_each_sign_per_cm3": {"300 K": 8.4e+19, "600 K": 1.4e+20, "900 K": 2.3e+20}, "fermi_level_below_the_valence_band_top_eV": {"300 K": [0.11, 0.11, 0.14, 0.54], "600 K": [0.14, 0.14, 0.17, 0.53], "900 K": [0.18, 0.19, 0.21, 0.52]}, "conductivity_mass_in_electron_masses": {"300 K": [0.28, 0.28, 0.29, 0.55], "600 K": [0.32, 0.32, 0.33, 0.56], "900 K": [0.37, 0.37, 0.38, 0.58]}, "seebeck_mass_in_electron_masses": {"300 K": [0.58, 0.58, 0.55, 0.41], "600 K": [0.53, 0.53, 0.52, 0.41], "900 K": [0.5, 0.5, 0.5, 0.42]}, "highest_power_factor_over_relaxation_time_1e10_W_per_m_K2_s": {"300 K": 2.9, "600 K": 6.3, "900 K": 8.8}, "doping_at_that_power_factor_per_cm3": {"300 K": 2e+20, "600 K": 3e+20, "900 K": 5e+20}, "seebeck_coefficient_at_that_power_factor_microvolt_per_K": {"300 K": 41, "600 K": 49, "900 K": 50}, "overlap_of_these_bands_eV": 0.12}, "structure": {"cell": {"a": 3.151, "b": 3.327, "c": 5.586, "beta": 93.24}, "sites": [["Au", "2e", 0.1073, 0.25, 0.3462], ["F", "2e", 0.7275, 0.25, 0.8706]], "relaxed_in": "r²SCAN+rVV10", "starting_structure": "a calculated one from the Open Quantum Materials Database"}, "ground_state": {"method": "r²SCAN+rVV10", "program": "dft", "energy_above_hull_meV_per_atom": 36, "magnetic_order": "none"}, "notes_on_the_results": {"notes": ["The undoped crystal's own electrons and holes change the coefficient by 10 μV/K or more up to 10²⁰ per cm³ at 300 K, up to 10²⁰ at 600 K and up to 10²⁰ at 900 K, and the second set's often at heavier doping and lower temperature too. Those values hang on the overlap, and on giving electrons and holes the same relaxation time. r²SCAN can close a real gap. HSE06 gives these bands a gap of 0.23 eV.", "The bands have an overlap of 0.12 eV, against an overlap of 0.16 eV without spin–orbit coupling. A narrow gap or an overlap can change much with the method, and these results with it.", "Within 0.3 eV of their top, the valence bands have maxima at the zone-boundary point k = (0.5, 0, −0.5) (one valley). Here k is in the reciprocal axes of the conventional cell. Valleys with a barrier of under 15 meV between them count as one.", "If the real crystal has a gap, even HSE06 may leave it too narrow or closed, since the structure was relaxed without one, which can move the bonds that set it.", "The undoped values hang on the overlap, and the coefficient above all on the assumption that electrons and holes have the same relaxation time.", "The values without an axis are for grains of all orientations side by side. In so low a symmetry the axes are the conductivity's principal ones, which are found anew at each doping and temperature. It can conduct under 5% as well along the third as it does at best, so the coefficient there is of little use, and a few carriers of the other sign can set it.", "The highest power factor is sought among the dopings of 10¹⁷ to 10²¹ per cm³ that give the coefficient the carriers' own sign, and leave the Fermi level within 0.5 eV of the overlap. At 300, 600 and 900 K its coefficient is under 100 μV/K in size, so the carriers' own conduction of heat would leave a poor thermoelectric.", "The remaining notes are on the crystal's structure and ground state.", "The ground state's bands, in r²SCAN+rVV10, touch or overlap only slightly, and that functional can close a real gap."]}, "run_times": {"this_property": ["r²SCAN single point, 2 runs (4 atoms): 6 s (150 k-points) and 9 s (630 k-points) on 4 vCPUs (Intel Xeon).", "r²SCAN single point with band energies, 2 runs (4 atoms, 392 k-points): 9 s (bands at 30 k-points) and 11 s (bands at 548 k-points) on 4 vCPUs (Intel Xeon).", "r²SCAN single point with band energies, 2 runs (4 atoms, 392 k-points, bands at 1,681 k-points): 7 to 13 s each on 16 vCPUs.", "r²SCAN+SOC single point with band energies, 3 runs (4 atoms, 324 k-points): from 7 s (bands at 258 k-points) to 43 s (bands at 305 k-points) on 16 vCPUs, summing to 65 s.", "BoltzTraP2, band interpolation and Boltzmann transport (4 atoms, 2 bands, 707 irreducible k-points): 11 s on 4 vCPUs (AMD EPYC).", "BoltzTraP2, band interpolation and search for valleys (4 atoms, 2 bands, 707 irreducible k-points): 10 s on 4 vCPUs (AMD EPYC).", "Together these used 26 vCPU-minutes."]}}